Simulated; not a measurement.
{"formula": "Ta3Al3C", "space_group": "Fd-3m", "property": "orbital make-up of the electronic states", "method": {"name": "r²SCAN, with Löwdin's projections of the states", "program": "our DFT code", "known_error": "In our tests on 61 crystals, our DFT code and VASP agreed within 0.05 eV on a centre and 1 point on a share nine times in ten, but another choice of orbitals often changes a share by 10 to 60% of itself, and typically moves a centre by 0.1 eV, or by 0.3 for an early metal's d and 0.7 for a metal's p."}, "notes": ["Our DFT code projects the states on free atoms' orbitals, made orthogonal by Löwdin's method, and our own script averages over energy, so counts and shares are approximate.", "A shell's centre is the mean energy of the middle 80% of its filled states, over all its element's atoms, and its marks are the means around their 10% and 90% points. Its count includes its share of the bonds, so a formally empty shell has one too.", "Energies are from the Fermi level, and states are counted down to −17 eV. A shell may have gaps between its marks, so its centre is a mean and needn't be a level. Weight in a distant band can pull a mark far out, and the centre too.", "Densities of states are of both spins, and are converged to about 5%, except beside narrow peaks and in dips. Those at the Fermi level are averaged over about 0.1 eV, so beside a steep edge they take in its tail.", "The rest of the states lies in shells that aren't named, such as most elements' outer s, or in no orbital, as between the atoms. Most metals' empty p shells aren't projected on, so their neighbours' counts and shares take in part of that weight.", "These states are calculated without spin–orbit coupling, which would split Ta 5d."], "values": {"filled_shells": {"Ta 5d": {"electrons_per_atom": 4.0, "centre_eV": -2.95, "lower_mark_eV": -6.9, "upper_mark_eV": -0.8}, "Al 3p": {"electrons_per_atom": 2.3, "centre_eV": -4.34, "lower_mark_eV": null, "upper_mark_eV": -1.4}, "C 2p": {"electrons_per_atom": 3.3, "centre_eV": -4.54, "lower_mark_eV": -6.5, "upper_mark_eV": -2.2}}, "states_at_the_fermi_level_per_eV_per_atom": 0.39, "mean_states_per_eV_per_atom_in_ranges_from_the_fermi_level": {"−1.5 to 0 eV": 0.45, "−0.3 to 0 eV": 0.29, "0 to 0.3 eV": 0.48, "0 to 1.5 eV": 0.41}, "shares_at_the_fermi_level_percent": {"Ta 5d": 70, "Al 3p": 15, "C 2p": 5, "the rest": 10}, "states_at_the_fermi_level_per_eV_per_atom_of_its_element": {"Ta 5d": 0.65, "Al 3p": 0.13, "C 2p": 0.14}}, "structure": {"origin_choice": 2, "cell": {"a": 11.737}, "sites": [["Ta", "48f", 0.4351, 0.125, 0.125], ["Al", "16c", 0, 0, 0], ["Al", "32e", 0.2123, 0.2123, 0.2123], ["C", "16d", 0.5, 0.5, 0.5]], "relaxed_in": "r²SCAN", "starting_structure": "a calculated one from the Alexandria database"}, "ground_state": {"method": "r²SCAN", "program": "our DFT code", "energy_above_hull_meV_per_atom": 49, "magnetic_order": "none"}, "notes_on_the_results": {"notes": ["Part of Al 3p lies far down, among the s bands, which pull its lower mark down to −8.6 eV, so that isn't given as a value.", "Within 1.5 eV of the Fermi level the density of states, per eV and atom and averaged over about 0.1 eV, is highest (0.97) at −1.40 eV. It stays above half of that from −1.73 to −1.18 eV, which reaches beyond those 1.5 eV. Within 1.5 eV of the Fermi level it is lowest (0.23) at −0.25 eV."]}, "run_times": {"this_property": ["Our DFT code, r²SCAN single point with density of states (28 atoms, 6×6×6 k-mesh, 10×10×10 k-mesh for the density of states): 25 s on 16 vCPUs (AMD EPYC)."]}}